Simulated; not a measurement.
{"material": "amorphous SiO₂/largely crystalline HfO₂ with an oxide layer of 75% Be and 25% Th", "family": "dipole layers between amorphous silica and largely crystalline hafnia", "design": {"dopant": "Be", "codopant": "Th", "share": 25}, "added_cations_1e14_per_cm2": {"Be": 5.44, "Th": 1.81}, "method": "Learned potentials made this structure. NEP89 quenched the two films, and PET-MAD relaxed them, and then, with every mass set to 25 u, melted the middle of the stack at 5000 K, held it at 3200 K for 4.5 ps, cooled it to 1400 K in 9 ps and then to 100 K, and relaxed it. r²SCAN at 500 eV (PAW, Γ point, dipole correction) then relaxed it for up to 12 steps, towards 0.12 eV/Å. Atoms tagged 0 stayed where the potentials put them, and those tagged 2 moved as one body. The undoped stacks' and crystalline oxides' values were calculated beforehand in the DFT code, with the same PAW files. A threshold shift is the vacuum step of a blank, which is the same stack with a layer of HfO₂, less this stack's.", "check_against_measurements": "This method missed its check: for six elements, differences between mean shifts were 0.32 V off, where 0.25 was allowed and predicting no change gives 0.44. That supports a large change's direction, and not its size. The other quantities are unchecked. No measured shift was compared for Be. No measured shift was compared for Th.", "limits": "There is no silicon channel, gate metal or fixed charge, and the layer was put at the interface by hand. The potentials have no explicit long-range electrostatics. PET-MAD's energies favour large dipoles more than r²SCAN's do, so it probably exaggerates differences between layers. The slab's free faces can set its gap. The melt's height is fixed by an assumed volume for each oxide, which the added thickness mostly repeats.", "note": "This is one small glass. Its step scatters from glass to glass by 0.6 to 1.2 V, depending on the layer, so only the mean of many is a prediction. A state's shares are as the DFT code divides it among the atoms, and another division would give other shares.", "zero_of_the_shifts": "The blank only adds HfO₂ to HfO₂, which should shift nothing, yet its vacuum step lies 0.26 ± 0.05 V from that of the stack with no layer, for an unknown cause. So the zero of these shifts is unsure by about that much, and those from the blank were mostly more negative than the measured ones. This layer's mean shift is negative from the blank and positive from the stack with no layer, so the calculation doesn't show which way it moves a threshold.", "threshold_shift_of_all_cells_V": {"mean": -0.109, "standard_error": 0.065, "cells": 127, "mean_from_the_stack_with_no_layer": 0.157}, "r2SCAN": {"vacuum_step_hafnia_less_silica_eV": -1.565, "slab_gap_eV": 4.518, "highest_filled_state_shares": {"O": 0.94, "Si": 0.0, "Hf": 0.02, "Be": 0.03, "Th": 0.01}, "lowest_empty_state_shares": {"O": 0.4, "Si": 0.0, "Hf": 0.6, "Be": 0.0, "Th": 0.0}, "threshold_shift_V": 0.143, "largest_force_left_eV_per_angstrom": 0.729, "dopants": {"Be": {"effective_coordination_number": 3.44, "oxygen_bond_angstrom": 1.596, "share_of_its_oxygens_on_Si": 0.24, "share_of_its_oxygens_on_Hf": 0.65}, "Th": {"effective_coordination_number": 4.38, "oxygen_bond_angstrom": 2.286, "share_of_its_oxygens_on_Si": 0.5, "share_of_its_oxygens_on_Hf": 0.38}}, "Si_O_Si_bridges": 42, "oxygens_on_one_Si": 12, "O_O_bonds": 0}, "structure_from_the_learned_potentials": {"cell_angstrom": [10.5, 10.5, 28.0], "elements": "O O Si O O O O O O Si Si O Si Si Si O O O Si O O O Si O O O Si Si O O Si O O O Si O Si O O Si O O O O O Si O Si O Si Si O O Si Si Si O O O O O Si O O O O Si Si O O O O Hf Hf O Hf O O Hf O Hf O O Hf Hf O Hf O Hf O O O O O O Hf O O O O O Hf O Hf O O Hf Hf O O Hf O O O O O O O O O Hf O O O O Hf O O Hf Hf Hf O O Hf O Hf Hf O O O O O Hf O O Be Th Be Th Be O O O O O Be O Be O Be O O", "tags": "100001000111110101000100000111101001000111011101100111001001000100101010111212121111222121222211111122111121212122212122121122121111222222221122111111111111111111", "positions_angstrom": [[5.119, 4.199, 10.093], [2.27, 1.735, 8.36], [4.449, 5.534, 6.162], [8.019, 7.15, 5.17], [8.524, 3.012, 6.394], [10.381, 5.391, 10.376], [5.318, 6.712, 5.421], [0.569, 9.319, 8.61], [6.514, 10.289, 7.66], [2.94, 0.787, 9.569], [2.45, 8.172, 11.854], [5.905, 8.481, 9.744], [10.337, 2.726, 12.692], [0.777, 0.198, 11.793], [6.81, 8.898, 8.477], [6.144, 2.489, 12.015], [5.598, 1.404, 5.797], [8.329, 9.044, 9.105], [6.651, 0.181, 6.062], [6.735, 7.722, 7.368], [9.37, 0.597, 7.813], [0.632, 1.327, 12.98], [8.494, 4.187, 7.507], [1.124, 5.967, 8.285], [9.398, 8.479, 6.861], [2.342, 7.92, 7.139], [1.857, 1.486, 6.772], [9.68, 3.929, 10.135], [4.279, 1.155, 10.474], [2.769, 7.312, 13.156], [7.5, 3.381, 12.1], [7.057, 4.287, 8.207], [10.179, 6.894, 16.622], [2.818, 5.676, 6.068], [5.484, 4.293, 8.552], [3.875, 4.369, 12.432], [4.62, 2.615, 6.295], [8.17, 0.663, 5.625], [8.886, 5.684, 7.091], [5.231, 7.958, 11.113], [1.468, 9.354, 12.355], [6.278, 7.849, 12.422], [1.88, 10.378, 6.54], [3.901, 8.846, 11.425], [0.057, 2.953, 11.083], [1.34, 5.944, 9.899], [4.791, 5.529, 7.758], [4.015, 4.978, 10.991], [6.546, 0.007, 11.639], [1.972, 9.331, 7.774], [1.638, 6.504, 6.819], [8.156, 3.779, 10.662], [8.692, 2.501, 12.885], [8.697, 6.993, 16.122], [9.27, 1.555, 6.49], [6.573, 7.714, 5.748], [1.721, 7.357, 10.626], [0.367, 1.914, 6.213], [4.869, 4.063, 5.562], [4.58, 0.614, 13.206], [4.868, 2.918, 7.896], [9.285, 6.987, 6.208], [3.149, 9.836, 8.766], [7.79, 5.837, 16.938], [9.59, 3.572, 8.535], [6.321, 9.27, 5.275], [5.316, 1.076, 11.794], [9.541, 9.507, 8.117], [1.715, 0.714, 10.609], [3.066, 2.214, 5.975], [2.576, 4.952, 10.23], [0.346, 6.641, 5.817], [4.755, 4.189, 18.74], [8.288, 4.478, 18.617], [9.915, 0.494, 19.137], [2.975, 0.731, 21.293], [10.083, 3.149, 18.798], [8.224, 9.823, 20.814], [4.749, 9.799, 18.636], [6.473, 7.418, 22.828], [9.911, 1.716, 17.329], [7.244, 4.813, 12.781], [9.899, 5.777, 19.117], [6.574, 1.846, 17.484], [9.974, 5.979, 21.304], [2.97, 4.605, 22.778], [8.228, 3.314, 22.401], [4.652, 6.469, 10.981], [4.726, 8.566, 22.398], [2.107, 9.016, 15.184], [1.226, 7.095, 21.012], [4.723, 1.849, 21.008], [4.725, 7.097, 21.01], [2.972, 9.855, 22.761], [8.201, 0.377, 17.015], [6.081, 7.059, 17.407], [5.408, 4.861, 14.654], [0.67, 2.712, 16.238], [6.435, 8.492, 18.805], [9.762, 8.428, 18.828], [9.973, 7.417, 22.827], [2.975, 5.978, 21.304], [6.585, 3.193, 19.026], [1.461, 3.955, 18.904], [2.909, 10.49, 19.067], [3.142, 2.982, 18.898], [6.474, 5.981, 21.301], [1.48, 4.273, 15.268], [9.978, 2.164, 22.821], [7.0, 10.009, 14.661], [8.225, 8.569, 22.399], [5.16, 0.222, 16.838], [8.23, 4.573, 20.821], [1.229, 1.849, 21.002], [1.22, 9.82, 20.814], [8.238, 2.964, 17.096], [6.477, 9.861, 22.77], [3.025, 5.612, 19.188], [4.73, 9.822, 20.815], [9.979, 4.607, 22.779], [1.039, 9.642, 18.677], [2.975, 2.161, 22.828], [4.217, 8.131, 17.592], [1.485, 7.748, 18.264], [4.72, 4.571, 20.822], [4.724, 3.314, 22.403], [5.634, 7.564, 15.354], [6.475, 4.608, 22.772], [2.758, 6.608, 17.295], [6.531, 6.296, 13.842], [8.188, 9.556, 18.669], [4.6, 5.522, 17.107], [8.223, 7.098, 21.01], [9.976, 0.73, 21.294], [6.474, 2.167, 22.824], [1.225, 8.564, 22.399], [6.474, 0.732, 21.296], [2.977, 7.415, 22.83], [9.974, 9.859, 22.769], [8.226, 1.848, 21.008], [0.588, 10.458, 16.898], [1.533, 4.94, 17.239], [1.227, 3.313, 22.4], [1.225, 4.569, 20.819], [8.313, 6.894, 14.542], [2.191, 7.593, 14.532], [8.192, 9.656, 12.8], [0.634, 9.664, 15.495], [4.694, 9.654, 14.851], [4.209, 4.256, 13.855], [7.93, 8.365, 16.714], [5.195, 3.124, 16.898], [3.337, 3.749, 15.056], [2.182, 6.312, 15.387], [6.454, 0.536, 19.119], [8.245, 9.777, 15.726], [9.612, 9.655, 14.842], [4.682, 4.265, 15.928], [0.413, 3.907, 13.618], [10.397, 7.067, 18.217], [6.427, 5.742, 19.083], [9.749, 10.298, 11.443]]}, "structure_after_r2SCAN": {"cell_angstrom": [10.5, 10.5, 28.0], "elements": "O O Si O O O O O O Si Si O Si Si Si O O O Si O O O Si O O O Si Si O O Si O O O Si O Si O O Si O O O O O Si O Si O Si Si O O Si Si Si O O O O O Si O O O O Si Si O O O O Hf Hf O Hf O O Hf O Hf O O Hf Hf O Hf O Hf O O O O O O Hf O O O O O Hf O Hf O O Hf Hf O O Hf O O O O O O O O O Hf O O O O Hf O O Hf Hf Hf O O Hf O Hf Hf O O O O O Hf O O Be Th Be Th Be O O O O O Be O Be O Be O O", "tags": "100001000111110101000100000111101001000111011101100111001001000100101010111212121111222121222211111122111121212122212122121122121111222222221122111111111111111111", "positions_angstrom": [[5.09, 4.254, 10.092], [2.27, 1.735, 8.36], [4.449, 5.534, 6.162], [8.019, 7.15, 5.17], [8.524, 3.012, 6.394], [10.282, 5.319, 10.378], [5.318, 6.712, 5.421], [0.569, 9.319, 8.61], [6.514, 10.289, 7.66], [2.824, 0.759, 9.577], [2.29, 8.208, 11.827], [5.832, 8.609, 9.696], [10.042, 2.569, 12.623], [0.524, 0.134, 11.716], [6.81, 8.898, 8.477], [5.913, 2.467, 11.971], [5.598, 1.404, 5.797], [8.327, 9.016, 9.097], [6.651, 0.181, 6.062], [6.735, 7.722, 7.368], [9.37, 0.597, 7.813], [0.407, 1.231, 12.944], [8.494, 4.187, 7.507], [1.124, 5.967, 8.285], [9.398, 8.479, 6.861], [2.342, 7.92, 7.139], [1.857, 1.486, 6.772], [9.549, 3.873, 10.136], [4.13, 1.195, 10.443], [2.737, 7.636, 13.25], [7.294, 3.31, 12.054], [7.057, 4.287, 8.207], [9.549, 6.966, 16.431], [2.818, 5.676, 6.068], [5.484, 4.293, 8.552], [4.069, 5.001, 12.418], [4.62, 2.615, 6.295], [8.17, 0.663, 5.625], [8.886, 5.684, 7.091], [4.982, 8.004, 10.901], [1.207, 9.29, 12.3], [5.9, 7.691, 12.232], [1.88, 10.378, 6.54], [3.675, 8.896, 11.296], [-0.13, 2.824, 11.044], [1.242, 5.856, 9.905], [4.791, 5.529, 7.758], [3.943, 5.133, 10.817], [6.304, -0.049, 11.641], [1.972, 9.331, 7.774], [1.638, 6.504, 6.819], [8.014, 3.743, 10.643], [8.421, 2.345, 12.803], [8.065, 6.996, 15.93], [9.27, 1.555, 6.49], [6.573, 7.714, 5.748], [1.586, 7.217, 10.748], [0.367, 1.914, 6.213], [4.869, 4.063, 5.562], [4.238, 0.649, 13.094], [4.868, 2.918, 7.896], [9.285, 6.987, 6.208], [3.149, 9.836, 8.766], [7.166, 5.827, 16.729], [9.59, 3.572, 8.535], [6.321, 9.27, 5.275], [5.114, 1.049, 11.768], [9.541, 9.507, 8.117], [1.56, 0.632, 10.583], [3.066, 2.214, 5.975], [2.447, 4.817, 10.254], [0.346, 6.641, 5.817], [3.941, 4.156, 18.53], [7.55, 4.421, 18.386], [9.201, 0.484, 18.899], [2.237, 0.7, 21.044], [9.272, 3.128, 18.647], [7.487, 9.792, 20.565], [4.057, 9.755, 18.373], [5.736, 7.387, 22.578], [9.216, 1.7, 17.162], [7.044, 4.713, 12.772], [9.239, 5.736, 18.868], [5.871, 1.815, 17.273], [9.236, 5.948, 21.055], [2.233, 4.573, 22.529], [7.49, 3.283, 22.151], [4.34, 6.635, 10.381], [3.988, 8.534, 22.149], [1.33, 8.697, 15.242], [0.488, 7.064, 20.763], [3.985, 1.818, 20.758], [3.987, 7.066, 20.76], [2.235, 9.824, 22.512], [7.532, 0.348, 16.778], [5.39, 6.972, 17.198], [5.117, 4.641, 14.712], [0.2, 2.726, 16.364], [5.731, 8.446, 18.571], [9.064, 8.41, 18.653], [9.235, 7.386, 22.578], [2.237, 5.947, 21.055], [5.875, 3.169, 18.796], [0.629, 4.008, 18.592], [2.216, 10.456, 18.809], [2.306, 3.019, 18.702], [5.736, 5.95, 21.052], [1.037, 4.156, 15.142], [9.241, 2.133, 22.572], [6.484, 9.865, 14.42], [7.487, 8.537, 22.15], [4.551, 0.155, 16.603], [7.492, 4.542, 20.572], [0.491, 1.817, 20.753], [0.482, 9.789, 20.565], [7.538, 2.931, 16.845], [5.739, 9.829, 22.521], [2.313, 5.646, 18.918], [3.992, 9.79, 20.566], [9.242, 4.576, 22.529], [0.349, 9.621, 18.464], [2.237, 2.13, 22.578], [3.565, 8.107, 17.283], [0.806, 7.738, 18.11], [3.982, 4.54, 20.572], [3.986, 3.283, 22.153], [5.104, 7.408, 15.138], [5.737, 4.576, 22.523], [2.026, 6.697, 16.978], [5.987, 6.111, 13.675], [7.48, 9.511, 18.436], [3.854, 5.469, 16.865], [7.485, 7.066, 20.761], [9.239, 0.698, 21.045], [5.737, 2.136, 22.574], [0.487, 8.533, 22.149], [5.737, 0.701, 21.046], [2.239, 7.384, 22.581], [9.236, 9.827, 22.52], [7.488, 1.817, 20.758], [-0.107, 10.444, 16.692], [0.811, 5.063, 16.969], [0.49, 3.282, 22.151], [0.487, 4.538, 20.57], [7.724, 6.926, 14.338], [1.713, 7.523, 14.369], [7.902, 9.34, 12.693], [-0.032, 9.485, 15.419], [4.271, 9.515, 14.583], [3.946, 4.255, 13.766], [7.287, 8.352, 16.525], [4.382, 3.006, 16.792], [2.889, 3.682, 14.749], [1.654, 6.142, 15.001], [5.746, 0.5, 18.884], [7.618, 9.725, 15.549], [9.018, 9.545, 14.682], [4.102, 4.183, 15.814], [-0.016, 3.812, 13.53], [9.719, 7.07, 18.033], [5.695, 5.702, 18.841], [9.499, 10.232, 11.396]]}, "run_times": ["melt and quench of 2 cells with the learned potential PET-MAD, 64 runs (162 atoms): 2,350 to 7,315 s each on 4 vCPUs (AMD EPYC, Intel Xeon).", "r²SCAN relaxation, 128 runs (162 atoms): 141 to 1,270 s each on 16 vCPUs (AMD EPYC, Intel Xeon).", "HSE06 single point, 4 runs (162 atoms): 645 to 1,052 s each on 16 vCPUs (AMD EPYC, Intel Xeon)."]}